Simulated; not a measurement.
{"formula": "Na3ScBr6", "space_group": "P-31c", "property": "Bader charges", "method": {"name": "r²SCAN+rVV10, with Bader's analysis of the density", "program": "our DFT code", "known_error": "In our tests on over 100 crystals, our DFT code's and VASP's mean charges of an element differed by 0.01 e in the median, and by about 0.3 e at most, in perchlorates, where our DFT code's match a calculation with all the electrons."}, "notes": ["A Bader charge is not an oxidation state: in a salt it's usually smaller, and in an alloy it also counts how the atoms share the space.", "Our own script averages the atoms' charges, and gives any maximum of the density on a bond between two like atoms of a non-metal or metalloid to those atoms.", "The remaining notes are on the crystal's structure and ground state.", "The gap of a halide in r²SCAN+rVV10 is typically 25 to 35% too narrow, by our tests."], "structure": {"cell": {"a": 7.182, "c": 12.99}, "sites": [["Na", "2a", 0, 0, 0.25], ["Na", "4f", "1/3", "2/3", 0.5343], ["Sc", "2c", "1/3", "2/3", 0.25], ["Br", "12i", 0.0426, 0.3612, 0.129]], "relaxed_in": "r²SCAN+rVV10", "starting_structure": "a measured one from the Crystallography Open Database"}, "values": {"mean_charges_e": {"Na": 0.88, "Sc": 1.94, "Br": -0.76}, "mean_basin_volumes_Å3": {"Na": 9.6, "Sc": 10.3, "Br": 41.2}}, "ground_state": {"method": "r²SCAN+rVV10", "program": "our DFT code", "energy_above_hull_meV_per_atom": 13, "magnetic_order": "none"}, "run_times": {"this_property": ["Our DFT code, r²SCAN+rVV10 single point with Bader charges (20 atoms, 75 k-points): 12 s on 16 vCPUs (AMD EPYC)."]}}